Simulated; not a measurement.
{"formula": "CuTi2(PO4)3", "space_group": "R-3c", "property": "core-level binding energy in X-ray photoemission", "of": {"line": "P 2p3/2"}, "method": {"name": "HSE06 without the valence electrons' spin–orbit coupling, with a core electron taken out of one atom in a supercell of 36 atoms, and the valence electrons relaxed (ΔSCF)", "program": "dft", "known_error": "In our tests without moments, this calculation in HSE06 missed 25 measured lines of B to Ti by 0.45 eV on average, mostly on the low side."}, "notes": ["The hole leaves the supercell charged. The DFT code adds 0.59 eV for its periodic images, with the electrons' permittivity of 4.1 to 5.9 that it gives in r²SCAN.", "Counted from the valence band's top, an energy tells as much of that top as of the atom's charge, and a spectrum that is counted from the Fermi level would lie higher.", "The energies are the calculation's own, with no measured line to set their scale. In the supercell, the DFT code's search for a lower state of the electrons was off. Satellites, vibrations and surfaces are left out.", "The remaining notes are on the crystal's structure and ground state.", "r²SCAN binds monovalent Cu in oxides too weakly against divalent Cu and the metal, by about 0.1 eV for each Cu atom in our test against measurement. So it makes Cu₂O unstable against CuO and Cu, though the real one is stable.", "r²SCAN puts Cu's and Ag's filled d levels too high, so such a compound's gap is typically 0.8 to 1.5 eV too narrow, and can close."], "values": {"binding_energy_from_the_valence_band_top_eV": 132.1, "counted_from": "the valence band's top"}, "structure": {"cell": {"a": 8.572, "c": 20.879}, "sites": [["Cu", "6b", 0, 0, 0], ["Ti", "12c", 0, 0, 0.1407], ["P", "18e", 0.2891, 0, 0.25], ["O", "36f", 0.0026, 0.1885, 0.19], ["O", "36f", 0.024, 0.1892, 0.9194]], "relaxed_in": "r²SCAN", "starting_structure": "a calculated one from the Materials Project"}, "ground_state": {"method": "r²SCAN", "program": "dft", "energy_above_hull_meV_per_atom": 13, "magnetic_order": "none"}, "notes_on_the_results": {"notes": ["The same calculation in plain r²SCAN gives 134.98 eV. Part of that difference is the core's own, and alike in all of the element's crystals."]}, "run_times": {"this_property": ["HSE06 single point (36 atoms, 16 k-points): 21 s on 16 vCPUs (AMD EPYC).", "r²SCAN DFPT permittivity and Born charges with their ground state (36 atoms, 4×4×4 k-mesh, further k-points of its own for the field's response): 53 s on 16 vCPUs (AMD EPYC).", "pydefect, image-charge correction: 1 s on 4 vCPUs (Intel Xeon).", "HSE06 ΔSCF core-level binding energy from a ground state and a spin-polarised core-hole run (36 atoms, 16 k-points): 6.8 min on 16 vCPUs (AMD EPYC).", "r²SCAN single point (36 atoms, 16 k-points): 7 s on 4 vCPUs (Intel Xeon).", "r²SCAN ΔSCF core-level binding energy from a ground state and a spin-polarised core-hole run (36 atoms, 16 k-points): 36 s on 16 vCPUs (AMD EPYC).", "Together these used 2.3 vCPU-hours."]}}